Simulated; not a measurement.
{"formula": "Sr2AgNpO6", "space_group": "C2/m", "property": "effective masses", "method": {"name": "r²SCAN without spin–orbit coupling or phonons, as the bare bands' conductivity masses, averaged over each edge's carriers at 300 K", "program": "The DFT code and BoltzTraP2 26.3.1", "known_error": "We have no test on magnets or on bands as narrow as its electrons', whose masses depend strongly on the functional, and whose real carriers often hop as small polarons."}, "notes": ["A carrier's mass is the harmonic mean over directions.", "The distance to the next band is the least at one k-point, among the states within 0.1 eV of the edge.", "The moments are held in their order, which a real crystal may have lost at 300 K. Another order, even of nearly the same energy, can halve or double a heavy mass.", "Values are capped at 50 mₑ. A heavier mass is only rough, and the interpolation's noise can make it far too light.", "In reality an actinide's 5f bands are much changed by spin–orbit coupling and by correlation, which are left out, so the figures for any edge that is made of them are only a rough guide.", "The remaining notes are on the crystal's structure and ground state.", "A partly filled 5f shell has several states in r²SCAN, and a calculation can end in one that is up to 0.1 eV per atom above the lowest, with another gap and another ranking of the magnetic orders.", "The ground state's moments on neptunium are the spins alone, without the orbital moments that spin–orbit coupling brings. The real moments on neptunium, and their order, may be quite different, or they may vanish.", "r²SCAN puts the filled 5f levels of neptunium too high and the empty ones too low, so the real gap may be much wider than r²SCAN's, as it was by 1.5 to 2 eV in our tests of three dioxides.", "r²SCAN can choose the wrong magnetic order, or give one to a crystal that really has none."], "caution": "Some of these results are doubtful; see the notes after them.", "structure": {"cell": {"a": 10.745, "b": 5.763, "c": 5.822, "beta": 123.21}, "sites": [["Ag", "2a", 0, 0, 0], ["Sr", "4i", 0.2518, 0, 0.7241], ["Np", "2d", 0, 0.5, 0.5], ["O", "4i", 0.292, 0, 0.1837], ["O", "8j", 0.0635, 0.2506, 0.3183]], "relaxed_in": "r²SCAN", "starting_structure": "a calculated one from the Alexandria database"}, "values": {"electron_mass_mₑ": 4.8, "electron_masses_by_direction_mₑ": {"along b": 1.8, "along c": 13, "normal to the bc plane": "over 50"}, "electron_density_of_states_mass_mₑ": 12, "effective_density_of_conduction_states_at_300_K_per_cm3": 1e+21, "distance_to_the_next_conduction_band_of_its_spin_eV": 1.27, "hole_mass_mₑ": 2.3, "hole_masses_by_direction_mₑ": {"along b": 1.3, "along c": 1.8, "normal to the bc plane": "over 50"}, "hole_density_of_states_mass_mₑ": 3.4, "effective_density_of_valence_states_at_300_K_per_cm3": 1.6e+20, "distance_to_the_next_valence_band_of_its_spin_eV": 0.38}, "ground_state": {"method": "r²SCAN", "program": "dft", "energy_above_hull_meV_per_atom": 48, "magnetic_order": "antiferromagnetic"}, "notes_on_the_results": {"notes": ["Electrons: 1.81 mₑ along b, 12.7 along c and 4100 normal to the bc plane, with a harmonic mean of 4.76. Their density-of-states mass, with all bands and valleys, is 11.7 mₑ. At the edge's own wavevector, the next band of its spin lies 1.50 eV higher. Among the states within 0.1 eV of the edge, that vertical distance falls to about 1.27 eV.", "Holes: 1.32 mₑ along b, 1.75 along c and 390 normal to the bc plane, with a harmonic mean of 2.26. Their density-of-states mass, with all bands and valleys, is 3.42 mₑ. At the edge's own wavevector, the next band of its spin lies 0.48 eV lower. Among the states within 0.1 eV of the edge, that vertical distance falls to about 0.38 eV.", "The gap of these bands, 0.38 eV, is well under HSE06's, 1.51, so their edges may be other states than the real ones, or have other shapes.", "The magnetic cell is twice as large as the crystal's primitive cell. That folds the bands, so the next band can be the same one, brought from another wavevector."]}, "run_times": {"this_property": ["r²SCAN single point with band energies, 6 runs (20 atoms, 150 k-points, spin-polarised): from 43 s (bands at 1 k-point) to 2.5 min (bands at 320 k-points) on 16 vCPUs (Intel Xeon), summing to 10 min.", "BoltzTraP2, band interpolation and Boltzmann transport (20 atoms, 6 bands, 563 irreducible k-points): 7 s on 4 vCPUs (AMD EPYC).", "Together these used 2.7 vCPU-hours."]}}